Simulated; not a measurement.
{"formula": "BaInCl3", "space_group": "P2_1/m", "property": "band gap", "method": {"name": "HSE06, without phonons or spin–orbit coupling, but for the values that name the coupling", "program": "dft"}, "notes": ["HSE06's band edges were sought on its k-mesh, at points where the ground state's bands lie at or near their edges, and where its own levels pointed to a narrower gap. So a place that symmetry doesn't fix is usually taken from those bands, and is only rough.", "Coordinates of k are in the reciprocal axes of the conventional cell."], "values": {"band_gap_eV": 4.05, "gap_type": "indirect", "valence_top_at": "Γ", "conduction_bottom_at": "zone-boundary point k = (0.5, 0, 0)", "least_direct_gap_eV": 4.11, "least_direct_gap_at": "near k = (0.1, 0, −0.04)", "band_gap_with_spin_orbit_eV": 4.03}, "structure": {"cell": {"a": 8.56, "b": 4.348, "c": 9.195, "beta": 112.76}, "sites": [["Ba", "2e", 0.0136, 0.25, 0.2499], ["In", "2e", 0.5333, 0.25, 0.2822], ["Cl", "2e", 0.1729, 0.25, 0.9975], ["Cl", "2e", 0.1684, 0.25, 0.6188], ["Cl", "2e", 0.6861, 0.25, 0.6354]], "relaxed_in": "r²SCAN+rVV10", "starting_structure": "a calculated one from the Alexandria database"}, "ground_state": {"method": "r²SCAN+rVV10", "program": "dft", "energy_above_hull_meV_per_atom": 60, "band_gap_eV": 3.45, "magnetic_order": "none"}, "notes_on_the_results": {"notes": ["The gap with spin–orbit coupling is HSE06's, less the 0.02 eV that the coupling takes from the gap in r²SCAN on this structure."], "on_the_method": {"known_error": "In our tests on ten ionic halides to which it gave 4 to 6 eV, HSE06 was 1.1 to 2.6 eV narrower than the measured band gap."}}, "run_times": {"this_property": ["HSE06 single point with band energies (10 atoms, 30 k-points, bands at 10 k-points): 18 s on 16 vCPUs (Intel Xeon).", "r²SCAN single point, 2 runs (10 atoms): 11 s (32 k-points) and 12 s (120 k-points) on 4 vCPUs (Intel Xeon).", "r²SCAN single point with band energies (10 atoms, 32 k-points, bands at 86 k-points): 10 s on 16 vCPUs (Intel Xeon).", "r²SCAN single point with band energies, 2 runs (10 atoms, 32 k-points): 10 s (bands at 10 k-points) and 18 s (bands at 27 k-points) on 4 vCPUs (Intel Xeon).", "r²SCAN+SOC single point with band energies (10 atoms, 32 k-points, with a search for the band edges over many further k-points): 11 s on 16 vCPUs (Intel Xeon).", "Together these used 14 vCPU-minutes.", "Of these, the runs added for a study of the band edges with spin–orbit coupling (methods run: r²SCAN, r²SCAN+SOC) used 9.0 vCPU-minutes.", "A calculation may also rest on runs that weren't added for it."]}}